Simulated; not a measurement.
{"formula": "YCrMoO6", "space_group": "P-31c", "property": "orbital make-up of the electronic states", "method": {"name": "r²SCAN+U (U = 1 eV on Cr and 2.7 eV on Mo), with Löwdin's projections of the states", "program": "our DFT code", "known_error": "In our tests on eleven compounds of Cr to Ni, VASP's U, which acts on other orbitals than our DFT code's, gave the d states 1 to 9 points more of the valence edge, in one made the lowest empty state another band's, and moved the d states' centre up by up to 0.4 eV and the anion's p down by up to 0.6 in the five where those were compared, while another choice of orbitals often changes a share by 10 to 60% of itself."}, "notes": ["Our DFT code projects the states on free atoms' orbitals, made orthogonal by Löwdin's method, and our own script averages over energy, so counts and shares are approximate.", "A shell's centre is the mean energy of the middle 80% of its filled states, over all its element's atoms, and its marks are the means around their 10% and 90% points. Its count includes its share of the bonds, so a formally empty shell has one too.", "What a shell has below the lowest energy that is counted, as in the 2s bands of N, O and F, is left out, so its count can be short.", "Energies are from the valence-band top, and states are counted down to −12 eV. A shell may have gaps between its marks, so its centre is a mean and needn't be a level. Weight in a distant band can pull a mark far out, and the centre too.", "The U lowers the filled states of the shell that it acts on and raises the empty ones, so these figures depend on its size.", "The shares of the highest filled and the lowest empty state are means over any states that are degenerate with them. Those within 0.3 eV can differ, since a flatter band nearby can outweigh that state.", "The rest of the states lies in shells that aren't named, such as most elements' outer s, or in no orbital, as between the atoms. Most metals' empty p shells aren't projected on, so their neighbours' counts and shares take in part of that weight.", "The d shell of Y is wide enough to take in part of the neighbours' states, so its weight in the filled states can be too high.", "The remaining notes are on the crystal's structure and ground state.", "In our tests on oxides, the gap in r²SCAN with a U missed measured ones by 0.5 eV on average, and was about as often too wide as too narrow.", "r²SCAN+U can choose the wrong magnetic order, or give one to a crystal that really has none."], "caution": "The crystal's structure or ground state is in some doubt; see the notes after the results.", "values": {"filled_shells": {"Y 4d": {"electrons_per_atom": 1.0, "centre_eV": -3.96, "lower_mark_eV": -5.9, "upper_mark_eV": -1.7}, "Cr 3d": {"electrons_per_atom": 4.1, "centre_eV": -2.15, "lower_mark_eV": -5.3, "upper_mark_eV": -0.1}, "Mo 4d": {"electrons_per_atom": 3.2, "centre_eV": -5.36, "lower_mark_eV": -6.0, "upper_mark_eV": -2.9}, "O 2p": {"electrons_per_atom": 4.9, "centre_eV": -3.35, "lower_mark_eV": -5.7, "upper_mark_eV": -1.6}}, "shares_within_0.3_eV_of_the_valence_band_top_percent": {"Cr 3d": 57, "O 2p": 36, "Mo 4d": 2, "Y 4d": 1, "the rest": 3}, "shares_within_0.3_eV_of_the_conduction_band_bottom_percent": {"Mo 4d": 61, "O 2p": 23, "Y 4d": 8, "Cr 3d": 3, "the rest": 5}, "shares_of_the_highest_filled_state_percent": {"Cr 3d": 50, "O 2p": 46, "Y 4d": 1, "Mo 4d": 1, "the rest": 2}, "shares_of_the_lowest_empty_state_percent": {"Mo 4d": 65, "O 2p": 19, "Y 4d": 11, "the rest": 5}, "other_spins_edge_below_the_valence_band_top_eV": 1.34, "other_spins_edge_above_the_conduction_band_bottom_eV": 0.17, "top_and_bottom_have_opposite_spins": false}, "structure": {"cell": {"a": 5.089, "c": 9.707}, "sites": [["Y", "2b", 0, 0, 0], ["Cr", "2c", "1/3", "2/3", 0.25], ["Mo", "2d", "2/3", "1/3", 0.25], ["O", "12i", 0.009, 0.366, 0.6404]], "relaxed_in": "r²SCAN+U (U = 1 eV on Cr and 2.7 eV on Mo)", "starting_structure": "a calculated one from the Open Quantum Materials Database"}, "ground_state": {"method": "r²SCAN+U", "program": "our DFT code", "energy_above_hull_meV_per_atom": 47, "magnetic_order": "ferromagnetic", "kind_of_order_is_decided_in_this_method": false}, "notes_on_the_results": {"notes": ["The remaining notes are on the crystal's structure and ground state.", "The magnetic order is undecided, since the lowest states are too close to rank with confidence.", "The gap depends on the order: in r²SCAN+U and on the same k-points, another state, with opposed spins and no net moment, has a gap that is 0.12 eV wider."]}, "run_times": {"this_property": ["Our DFT code, r²SCAN+U single point with density of states (18 atoms, 108 k-points, 1,014-point k-mesh for the density of states, spin-polarised): 37 s on 16 vCPUs (AMD EPYC)."]}}